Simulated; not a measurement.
{"formula": "Ti3NbCo2", "space_group": "P4/mmm", "property": "magnetic ground state among collinear orders", "method": {"name": "r²SCAN", "program": "dft", "known_error": "On metals of V to Ni other than oxides and halides in our tests, it told rightly whether a magnet has a net moment or is an antiferromagnet in 82 of 96, made strong magnets' net moments 14% too large on average, and gave moments to 13 of 22 that have no magnetic order. Its competing phases and elements may have used any of our builds. Put on one zero, their energies agreed within 0.13 meV per atom in nine of ten, but about one magnetic run in fifty ended in another state."}, "notes": ["The moments are spins alone, and a site's is that within a sphere whose radius is about 0.4 of its atom's shortest bond.", "A label such as Ti1 counts that element's sites, in the structure's order.", "The polarisation is averaged over about 0.1 eV.", "Moments that are too large can reverse the polarisation's sign, as they do in iron.", "r²SCAN puts the magnetic metals Cr, Fe and Co too low in energy beside many of their compounds, so one that has been made can seem unstable, most of all where that element is among its competing phases.", "In our tests r²SCAN made most magnetic metals' net moments too large, a few by over half. A weak moment can be several times too large, and even a large one may not be real."], "caution": "Some of these results are doubtful; see the notes after them.", "structure": {"cell": {"a": 2.982, "c": 9.974}, "sites": [["Ti", "1a", 0, 0, 0], ["Ti", "2g", 0, 0, 0.3003], ["Nb", "1d", 0.5, 0.5, 0.5], ["Co", "2h", 0.5, 0.5, 0.1519]], "relaxed_in": "r²SCAN", "starting_structure": "a calculated one from the Alexandria database"}, "values": {"magnetic_order": "ferromagnetic", "kind_of_order_is_decided_in_this_method": true, "net_moment_μB_per_formula_unit": 1.74, "magnetisation_T": 0.23, "site_moments_μB": {"Ti1": -0.3, "Ti2": -0.12, "Co": 1.4}, "spin_polarisation_at_fermi_level_percent": 6, "list_of_orders": [{"order": "parallel spins", "energy_meV_per_magnetic_atom": 0}, {"order": "spins opposed in none of the Co–Co pairs at 2.98 Å, none at 3.03 Å and all at 6.94 Å", "energy_meV_per_magnetic_atom": 6.9}, {"order": "spins opposed in none of the Co–Co pairs at 2.98 Å, all at 3.03 Å and none at 6.94 Å", "energy_meV_per_magnetic_atom": 42}, {"order": "spins opposed in none of the Co–Co pairs at 2.98 Å, all at 3.03 Å and all at 6.94 Å", "energy_meV_per_magnetic_atom": 45}, {"order": "spins opposed in all of the Co–Co pairs at 2.98 Å, none at 3.03 Å and none at 6.94 Å", "energy_meV_per_magnetic_atom": 107}]}, "ground_state": {"method": "r²SCAN", "program": "dft", "energy_above_hull_meV_per_atom": 29}, "notes_on_the_results": {"notes": ["By their coarse meshes of k-points, the list's energies can be several meV off.", "The opposed moments on Ti are too small to count in the order's name, and over 0.5 μB they would make it ferrimagnetic.", "This is the lowest state found from 14 collinear starts. The list's distances and energies, per Co, are from rougher runs with fewer k-points, on the structure relaxed from parallel spins. With the full k-points, and relaxed only where that promised a gain, the best other state lies 5.4 meV per Co higher. The list leaves out further states, from +69 up."]}}